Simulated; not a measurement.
{"formula": "CsMgAuS2", "space_group": "Cmme", "property": "refractive index and optical absorption", "method": {"name": "r²SCAN+rVV10 by independent particles, moved to HSE06's gap, without excitons, local fields, phonons or spin–orbit coupling", "program": "dft", "known_error": "In our tests on 54 crystals with direct gaps over 1.2 eV, it missed the refractive index measured below the gap by 3% on average, while Abbe numbers were about a quarter too high, and absorption near the edge was often only half the measured."}, "notes": ["If p, d or f levels of Au form a band edge, spin–orbit coupling mixes them, which can brighten a weak or forbidden transition, though not one that parity forbids, and can shrink the spread between polarisations.", "The onsets share the error of HSE06's gap. In our tests on 150 semiconductors to which it gave 1 to 4 eV, HSE06 missed the measured gap by 0.3 eV on average, and was up to about 1 eV too narrow in ionic ones.", "Coordinates of k are in the reciprocal axes of the conventional cell.", "The remaining notes are on the crystal's structure and ground state.", "The gap in r²SCAN+rVV10 is typically 20 to 30% too narrow, by our tests.", "With spin–orbit coupling a gap in r²SCAN+rVV10 is usually too narrow, so it needn't be nearer the real one than the gap without."], "caution": "Some of these results are doubtful; see the notes after them.", "structure": {"cell": {"a": 6.327, "b": 14.029, "c": 5.972}, "sites": [["Cs", "4g", 0, 0.25, 0.2798], ["Mg", "4a", 0.25, 0, 0], ["Au", "4d", 0, 0, 0.5], ["S", "8m", 0, 0.1058, 0.8004]], "relaxed_in": "r²SCAN+rVV10", "starting_structure": "a calculated one, made by putting other elements into a structure from the Materials Project or the Crystallography Open Database and relaxing it with the learned potential PET-OMat"}, "values": {"refractive_index_at_long_wavelengths": 2.19, "electronic_permittivity": 4.78, "refractive_index_at_589_nm": 2.29, "refractive_index_at_589_nm_by_polarisation": {"along a": 2.31, "along b": 2.22, "along c": 2.33}, "birefringence_at_long_wavelengths": 0.093, "birefringence_at_589_nm": 0.109, "abbe_number": 15, "onset_of_direct_absorption_at_1_per_μm_eV": 3.22, "onset_above_band_gap_eV": 0.33, "onset_of_direct_absorption_at_10_per_μm_eV": 3.97, "direct_absorption_at_589_nm_per_μm": 0, "efficiency_of_an_ideal_solar_cell_0.5_μm_thick_by_direct_absorption_percent": 3.2}, "ground_state": {"method": "r²SCAN+rVV10", "program": "dft", "energy_above_hull_meV_per_atom": 0, "magnetic_order": "none"}, "notes_on_the_results": {"notes": ["Every transition is moved up by 0.53 eV, which makes the least direct gap 2.90 eV, as in HSE06. That is also its band gap.", "The transition across r²SCAN+rVV10's least direct gap, at the zone-boundary point k = (0, 1, 0), is weak: its Kane energy 2|p|²/m is 0.71 eV, as a mean over polarisations (0.00 along a, 0.00 along b and 2.1 along c). The first transition at that point whose mean Kane energy is 1 eV or more lies 0.57 eV higher.", "Direct absorption that is under 1 per μm, but can still matter in a thick piece, begins at the least direct gap of 2.90 eV.", "Some polarisation reaches 1 per μm at 2.98 eV, and at 3.37 eV all of them do, a spread of 0.39 eV. By axis, it is first reached at 3.37 eV along a, 3.27 eV along b and 2.98 eV along c.", "Up to 10 eV, the mean ε₂, smoothed by 0.1 eV, has peaks of 5.1 at 4.7 eV and 9.5 at 6.5 eV.", "Sunlight (AM1.5G) offers 2.5 mA/cm² above the band gap of 2.90 eV, of which a film 500 nm thick on a mirror, with no reflection at its front, absorbs 1.4. With only the radiative loss of a perfect absorber with that gap, a film's efficiency would be 3.2%.", "Spin–orbit coupling, which is left out, narrows the least direct gap by 0.19 eV, and may move the onsets by as much. The Abbe number would be lower, with the edge so near to blue light."]}, "run_times": {"this_property": ["HSE06 single point with band energies (10 atoms, 36 k-points, bands at 2 k-points): 13 s on 16 vCPUs (AMD EPYC).", "r²SCAN+rVV10 single point with independent-particle optics (10 atoms, 64 k-points, 32-point k-mesh for the optics, 99 bands, k·p interpolation between the k-points): 54 s on 4 vCPUs (Intel Xeon).", "r²SCAN+rVV10 single point with independent-particle optics (10 atoms, 64 k-points, 1 k-point for the optics, 19 empty bands): 27 s on 4 vCPUs (Intel Xeon).", "Together these used 8.9 vCPU-minutes."]}}